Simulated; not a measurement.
{"material": "amorphous SiO₂/largely crystalline HfO₂ with an oxide layer of Mo, at 10.9×10¹⁴ cations/cm²", "family": "thinner and thicker dipole layers between amorphous silica and largely crystalline hafnia", "design": {"dopant": "Mo", "codopant": null, "share": 50, "cations": 12}, "added_cations_1e14_per_cm2": {"Mo": 10.88}, "method": "Learned potentials made this structure. NEP89 quenched the two films, and PET-MAD relaxed them, and then, with every mass set to 25 u, melted the middle of the stack at 5000 K, held it at 3200 K for 4.5 ps, cooled it to 1400 K in 9 ps and then to 100 K, and relaxed it. r²SCAN at 500 eV (PAW, Γ point, dipole correction) then relaxed it for up to 12 steps, towards 0.12 eV/Å. Atoms tagged 0 stayed where the potentials put them, and those tagged 2 moved as one body. The undoped stacks' and crystalline oxides' values were calculated beforehand in the DFT code, with the same PAW files. A threshold shift is the vacuum step of a blank, which is the same stack with a layer of HfO₂, less this stack's. The blank's layer has as many cations as this one. What HSE06 adds to the blank is taken from a blank with eight. No cell was tested for whether bonds still join the silica to the hafnia.", "check_against_measurements": "At this dose the method failed its check. With La, Al and Y, mean shifts from the blank were 0.37 V off, where predicting no shift gives 0.29, though the three came out in the measured order. From the stack with no layer, which wasn't the check's zero, they were 0.20 V off. The measured values were interpolated or scaled from other doses, and the other elements and quantities are unchecked at this one. No measured shift was compared for Mo.", "limits": "There is no silicon channel, gate metal or fixed charge, and the layer was put at the interface by hand. The potentials have no explicit long-range electrostatics. PET-MAD's energies favour large dipoles more than r²SCAN's do, so it probably exaggerates differences between layers. The slab's free faces can set its gap. The melt's height is fixed by an assumed volume for each oxide, which the added thickness mostly repeats.", "note": "This is one small glass. Its step scatters from glass to glass by 0.6 to 1.2 V, depending on the layer, so only the mean of many is a prediction. A state's shares are as the DFT code divides it among the atoms, and another division would give other shares.", "zero_of_the_shifts": "The blank only adds HfO₂ to HfO₂, which should shift nothing, yet its vacuum step lies 0.41 ± 0.05 V from that of the stack with no layer, for an unknown cause. So the zero of these shifts is unsure by about that much, and those from the blank were mostly more negative than the measured ones.", "threshold_shift_of_all_cells_V": {"mean": -0.455, "standard_error": 0.092, "cells": 126, "mean_from_the_stack_with_no_layer": -0.041}, "r2SCAN": {"vacuum_step_hafnia_less_silica_eV": -1.799, "slab_gap_eV": 1.606, "highest_filled_state_shares": {"O": 0.92, "Si": 0.0, "Hf": 0.07, "Mo": 0.0}, "lowest_empty_state_shares": {"O": 0.38, "Si": 0.0, "Hf": 0.05, "Mo": 0.57}, "threshold_shift_V": -0.124, "largest_force_left_eV_per_angstrom": 0.109, "dopants": {"Mo": {"effective_coordination_number": 4.07, "oxygen_bond_angstrom": 1.793, "share_of_its_oxygens_on_Si": 0.17, "share_of_its_oxygens_on_Hf": 0.45}}, "Si_O_Si_bridges": 44, "oxygens_on_one_Si": 8, "O_O_bonds": 0}, "structure_from_the_learned_potentials": {"cell_angstrom": [10.5, 10.5, 33.0], "elements": "O O O O O O Si O Si Si Si O O O O O Si Si Si O O O O O O Si Si Si O O O Si O O O O Si O O O O Si O O O O Si Si O O Si Si O O Si O O O O O Si Si Si Si O O O Si O O O Si O O Hf O O Hf Hf Hf O O O Hf O O O O Hf O O O Hf O O Hf O O O O Hf O Hf O O Hf O O O O O O Hf Hf Hf O Hf Hf O O O Hf Hf O Hf O O O Hf O Hf O O O O O O O O Hf Hf O O Hf O Mo O O O O O O O O Mo O Mo Mo O O O O Mo O O O O Mo O Mo O O O Mo Mo O O O O Mo O O O O O Mo O O O O O Mo", "tags": "010001100100101110101101100111011110100001101111011100001100000110101010222211121121122122122121222111221222211122111111122211121211212121222211111111111111111111111111111111111111111111111111", "positions_angstrom": [[2.609, 7.785, 8.246], [8.236, 4.757, 11.433], [5.663, 5.964, 8.463], [4.306, 8.141, 6.298], [8.296, 1.01, 6.134], [7.389, 0.353, 12.305], [8.904, 7.49, 12.804], [8.242, 5.737, 7.458], [5.286, 4.387, 8.397], [8.932, 5.918, 10.507], [10.488, 8.053, 6.412], [6.395, 3.799, 7.387], [4.308, 3.324, 12.074], [2.153, 3.563, 5.678], [5.982, 5.27, 12.642], [1.165, 9.718, 9.375], [1.318, 2.195, 11.193], [8.825, 5.439, 5.971], [1.31, 8.153, 9.086], [3.838, 4.085, 7.735], [4.928, 1.155, 10.301], [0.402, 3.357, 10.447], [0.274, 1.742, 5.968], [5.224, 3.636, 9.798], [2.35, 0.761, 12.064], [6.728, 1.001, 6.464], [0.624, 3.317, 6.212], [6.278, 0.063, 13.454], [7.785, 6.786, 9.748], [9.15, 9.737, 10.368], [6.477, 1.127, 8.092], [5.714, 0.233, 9.23], [6.851, 4.938, 23.962], [6.645, 9.748, 10.091], [8.184, 1.67, 15.693], [6.797, 8.0, 7.482], [0.649, 4.346, 9.244], [1.538, 8.068, 5.894], [9.853, 0.628, 8.162], [2.889, 5.972, 6.222], [6.051, 10.086, 6.041], [2.272, 6.011, 10.835], [0.232, 1.054, 10.818], [4.785, 4.361, 5.318], [2.687, 2.449, 10.279], [2.026, 5.169, 9.467], [4.254, 2.605, 10.601], [10.328, 0.083, 9.632], [9.567, 6.902, 5.674], [9.927, 5.393, 9.396], [7.784, 9.699, 11.202], [7.528, 4.982, 12.868], [9.976, 4.324, 5.642], [4.895, 9.647, 8.362], [7.15, 6.618, 8.275], [6.222, 2.207, 5.481], [4.845, 10.009, 12.945], [1.601, 7.452, 10.517], [7.487, 4.775, 5.208], [0.604, 3.731, 7.766], [3.409, 4.463, 6.201], [5.507, 8.925, 7.044], [6.265, 3.812, 5.767], [4.444, 4.95, 12.378], [2.598, 0.408, 14.888], [0.049, 7.833, 8.063], [3.308, 0.506, 17.429], [2.859, 7.511, 6.662], [9.703, 6.892, 11.55], [9.984, 9.557, 6.063], [7.73, 8.393, 12.159], [9.77, 0.587, 6.555], [8.87, 3.677, 25.777], [1.878, 8.928, 25.784], [7.121, 10.342, 26.263], [3.621, 1.282, 27.792], [5.476, 0.896, 19.111], [1.765, 2.793, 19.873], [1.78, 7.831, 23.694], [5.372, 2.429, 27.365], [3.707, 7.542, 24.279], [10.306, 7.632, 23.589], [3.626, 8.973, 27.743], [7.273, 0.966, 22.358], [9.842, 10.073, 16.394], [1.874, 6.206, 25.975], [7.124, 6.532, 27.787], [7.547, 7.447, 23.066], [7.122, 5.092, 26.261], [1.873, 3.678, 25.78], [0.099, 10.253, 24.203], [5.376, 3.675, 25.778], [3.622, 10.341, 26.266], [0.798, 1.119, 21.042], [8.872, 8.926, 25.781], [3.288, 0.325, 22.222], [0.124, 6.532, 27.789], [5.371, 0.954, 25.977], [7.123, 1.283, 27.787], [6.515, 9.137, 17.888], [2.208, 1.96, 16.365], [0.106, 4.997, 24.265], [8.872, 2.429, 27.362], [3.624, 3.724, 27.737], [4.015, 10.245, 24.063], [1.875, 7.677, 27.367], [1.873, 0.956, 25.976], [0.122, 1.284, 27.79], [3.624, 6.53, 27.788], [3.69, 3.927, 20.058], [10.318, 3.558, 19.977], [3.647, 4.232, 23.813], [0.123, 10.343, 26.265], [3.623, 5.092, 26.261], [8.986, 8.987, 23.707], [9.137, 0.071, 22.332], [3.518, 5.118, 21.738], [5.523, 3.209, 23.71], [7.926, 5.237, 21.226], [3.542, 5.206, 13.699], [2.722, 3.201, 14.974], [5.374, 7.678, 27.363], [1.873, 2.429, 27.365], [0.122, 8.974, 27.74], [8.432, 3.736, 19.751], [2.059, 1.6, 23.312], [7.019, 9.908, 23.936], [8.873, 0.953, 25.975], [1.508, 3.946, 23.631], [5.371, 8.926, 25.778], [5.126, 2.576, 20.348], [5.175, 1.586, 22.3], [5.374, 6.204, 25.972], [8.898, 8.171, 19.455], [7.12, 8.975, 27.737], [0.233, 1.973, 16.02], [7.123, 3.726, 27.739], [2.072, 6.052, 22.835], [0.12, 3.725, 27.736], [0.122, 5.093, 26.262], [8.873, 7.678, 27.366], [8.874, 6.205, 25.975], [10.206, 2.572, 23.143], [5.16, 8.631, 23.729], [2.286, 3.063, 17.965], [6.881, 2.603, 15.135], [5.38, 7.505, 14.096], [5.502, 4.17, 21.877], [4.682, 8.953, 16.225], [7.195, 2.222, 23.841], [3.866, 5.908, 11.184], [1.542, 5.336, 12.113], [4.581, 9.18, 21.728], [1.894, 3.825, 21.664], [0.341, 1.024, 22.736], [5.765, 1.103, 16.482], [9.684, 8.428, 15.711], [2.995, 10.208, 13.305], [3.333, 6.778, 20.52], [1.212, 2.819, 12.747], [1.913, 9.386, 22.408], [0.654, 4.964, 14.641], [9.728, 1.339, 17.406], [6.361, 7.618, 20.19], [0.314, 7.445, 16.457], [9.831, 8.327, 13.845], [6.22, 3.578, 18.866], [6.865, 5.924, 22.449], [5.087, 6.024, 18.697], [6.268, 5.162, 17.825], [8.549, 0.246, 18.562], [8.201, 6.261, 13.607], [5.886, 1.599, 13.985], [6.04, 8.055, 15.519], [1.853, 4.28, 13.692], [4.144, 8.977, 18.977], [7.68, 3.702, 13.891], [3.307, 1.452, 20.515], [0.559, 1.261, 18.493], [5.004, 0.048, 17.617], [7.882, 5.469, 18.456], [2.244, 8.704, 13.211], [7.435, 2.351, 20.856], [6.12, 6.339, 16.352], [7.082, 9.977, 20.876], [4.639, 7.968, 20.281], [6.153, 3.766, 16.248], [8.084, 7.81, 16.07], [6.844, 9.65, 14.67], [5.182, 6.645, 22.326], [8.814, 2.766, 17.94], [7.69, 9.337, 19.309]]}, "structure_after_r2SCAN": {"cell_angstrom": [10.5, 10.5, 33.0], "elements": "O O O O O O Si O Si Si Si O O O O O Si Si Si O O O O O O Si Si Si O O O Si O O O O Si O O O O Si O O O O Si Si O O Si Si O O Si O O O O O Si Si Si Si O O O Si O O O Si O O Hf O O Hf Hf Hf O O O Hf O O O O Hf O O O Hf O O Hf O O O O Hf O Hf O O Hf O O O O O O Hf Hf Hf O Hf Hf O O O Hf Hf O Hf O O O Hf O Hf O O O O O O O O Hf Hf O O Hf O Mo O O O O O O O O Mo O Mo Mo O O O O Mo O O O O Mo O Mo O O O Mo Mo O O O O Mo O O O O O Mo O O O O O Mo", "tags": "010001100100101110101101100111011110100001101111011100001100000110101010222211121121122122122121222111221222211122111111122211121211212121222211111111111111111111111111111111111111111111111111", "positions_angstrom": [[2.609, 7.785, 8.246], [8.271, 4.821, 11.479], [5.663, 5.964, 8.463], [4.306, 8.141, 6.298], [8.296, 1.01, 6.134], [7.415, 0.432, 12.346], [8.926, 7.586, 12.808], [8.242, 5.737, 7.458], [5.286, 4.387, 8.397], [8.946, 5.972, 10.519], [10.488, 8.053, 6.412], [6.395, 3.799, 7.387], [4.384, 3.366, 12.103], [2.153, 3.563, 5.678], [6.008, 5.364, 12.669], [1.162, 9.724, 9.365], [1.35, 2.256, 11.22], [8.825, 5.439, 5.971], [1.309, 8.161, 9.08], [3.838, 4.085, 7.735], [4.926, 1.172, 10.299], [0.417, 3.39, 10.465], [0.274, 1.742, 5.968], [5.253, 3.657, 9.808], [2.424, 0.804, 12.155], [6.728, 1.001, 6.464], [0.624, 3.317, 6.212], [6.37, 0.168, 13.561], [7.784, 6.804, 9.749], [9.159, 9.824, 10.412], [6.477, 1.127, 8.092], [5.71, 0.241, 9.229], [6.947, 5.071, 24.175], [6.648, 9.797, 10.123], [8.258, 1.895, 15.841], [6.797, 8.0, 7.482], [0.648, 4.363, 9.24], [1.538, 8.068, 5.894], [9.853, 0.628, 8.162], [2.889, 5.972, 6.222], [6.051, 10.086, 6.041], [2.295, 6.033, 10.819], [0.331, 1.072, 10.818], [4.785, 4.361, 5.318], [2.727, 2.51, 10.342], [2.028, 5.183, 9.462], [4.301, 2.634, 10.632], [10.348, 0.116, 9.638], [9.567, 6.902, 5.674], [9.935, 5.416, 9.416], [7.785, 9.777, 11.231], [7.558, 5.082, 12.904], [9.976, 4.324, 5.642], [4.895, 9.647, 8.362], [7.15, 6.618, 8.275], [6.222, 2.207, 5.481], [4.917, 10.102, 13.119], [1.619, 7.472, 10.516], [7.487, 4.775, 5.208], [0.604, 3.731, 7.766], [3.409, 4.463, 6.201], [5.507, 8.925, 7.044], [6.265, 3.812, 5.767], [4.481, 5.001, 12.377], [2.656, 0.574, 15.002], [0.049, 7.833, 8.063], [3.375, 0.677, 17.552], [2.859, 7.511, 6.662], [9.707, 6.978, 11.545], [9.984, 9.557, 6.063], [7.727, 8.466, 12.182], [9.77, 0.587, 6.555], [8.979, 3.827, 25.966], [1.986, 9.078, 25.973], [7.229, 10.492, 26.451], [3.729, 1.432, 27.98], [5.57, 0.962, 19.234], [1.859, 2.882, 20.031], [1.926, 7.879, 23.913], [5.481, 2.579, 27.554], [3.868, 7.636, 24.454], [10.447, 7.805, 23.838], [3.735, 9.123, 27.931], [7.313, 1.072, 22.523], [9.933, 10.228, 16.408], [1.982, 6.356, 26.163], [7.232, 6.682, 27.975], [7.792, 7.524, 23.214], [7.231, 5.242, 26.45], [1.982, 3.828, 25.969], [0.201, 10.466, 24.379], [5.484, 3.825, 25.967], [3.73, 10.491, 26.454], [0.969, 1.164, 21.279], [8.981, 9.076, 25.969], [3.292, 0.468, 22.411], [0.233, 6.682, 27.978], [5.48, 1.104, 26.166], [7.232, 1.433, 27.976], [6.543, 9.319, 17.901], [2.28, 2.134, 16.468], [0.235, 5.168, 24.454], [8.98, 2.579, 27.551], [3.732, 3.874, 27.925], [4.095, 10.41, 24.249], [1.983, 7.827, 27.555], [1.982, 1.106, 26.165], [0.231, 1.434, 27.978], [3.733, 6.68, 27.976], [3.828, 4.017, 20.207], [10.385, 3.569, 20.198], [3.767, 4.336, 23.974], [0.231, 10.493, 26.454], [3.732, 5.242, 26.449], [9.12, 9.141, 23.9], [9.222, 0.26, 22.534], [3.672, 5.236, 21.861], [5.624, 3.349, 23.892], [8.02, 5.346, 21.386], [3.565, 5.276, 13.682], [2.744, 3.365, 15.066], [5.482, 7.828, 27.551], [1.981, 2.579, 27.553], [0.23, 9.124, 27.929], [8.517, 3.833, 19.919], [2.102, 1.74, 23.548], [7.112, 9.993, 24.086], [8.981, 1.103, 26.163], [1.626, 4.121, 23.782], [5.48, 9.076, 25.966], [5.234, 2.645, 20.487], [5.239, 1.708, 22.479], [5.482, 6.354, 26.161], [8.949, 8.312, 19.469], [7.229, 9.125, 27.926], [0.316, 2.118, 16.168], [7.231, 3.876, 27.927], [2.211, 6.118, 23.02], [0.228, 3.875, 27.924], [0.231, 5.243, 26.451], [8.982, 7.828, 27.554], [8.982, 6.355, 26.163], [10.25, 2.83, 23.254], [5.239, 8.826, 23.907], [2.319, 3.182, 18.122], [6.935, 2.763, 15.246], [5.566, 7.565, 14.322], [5.619, 4.3, 22.06], [4.756, 9.214, 16.265], [7.292, 2.33, 23.995], [3.891, 5.923, 11.163], [1.562, 5.373, 12.104], [4.732, 9.408, 21.877], [2.033, 3.95, 21.801], [0.363, 1.262, 22.936], [5.796, 1.364, 16.584], [9.764, 8.6, 15.703], [3.062, 10.316, 13.442], [3.444, 6.938, 20.716], [1.255, 2.871, 12.777], [2.128, 9.379, 22.615], [0.649, 5.046, 14.623], [9.809, 1.463, 17.543], [6.37, 7.888, 20.12], [0.44, 7.635, 16.394], [9.834, 8.464, 13.834], [6.336, 3.607, 18.983], [7.019, 6.037, 22.651], [5.145, 5.966, 18.948], [6.35, 5.24, 18.008], [8.571, 0.353, 18.566], [8.25, 6.355, 13.633], [6.0, 1.711, 14.082], [6.165, 8.232, 15.719], [1.87, 4.36, 13.705], [4.123, 9.13, 19.101], [7.705, 3.825, 13.956], [3.404, 1.545, 20.665], [0.603, 1.312, 18.665], [5.072, 0.227, 17.672], [7.962, 5.548, 18.665], [2.32, 8.804, 13.384], [7.491, 2.448, 21.02], [6.18, 6.618, 16.7], [7.286, 10.098, 20.98], [4.671, 8.204, 20.435], [6.243, 3.987, 16.344], [8.189, 7.943, 16.159], [6.986, 9.79, 14.779], [5.393, 6.832, 22.414], [8.964, 2.914, 18.105], [7.723, 9.455, 19.368]]}, "run_times": ["melt and quench of 2 cells with the learned potential PET-MAD, 64 runs (192 atoms): 2,609 to 7,186 s each on 4 vCPUs (AMD EPYC, Intel Xeon).", "r²SCAN relaxation, 127 runs (192 atoms): 134 to 1,825 s each on 16 vCPUs (AMD EPYC, Intel Xeon).", "HSE06 single point, 4 runs (192 atoms): 673 to 874 s each on 16 vCPUs (AMD EPYC)."]}